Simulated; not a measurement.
{"formula": "Bi3TeSe2", "space_group": "P-3m1", "property": "orbital make-up of the electronic states", "method": {"name": "r²SCAN+rVV10, with Löwdin's projections of the states", "program": "our DFT code", "known_error": "In our tests on 61 crystals, our DFT code and VASP agreed within 0.05 eV on a centre and 1 point on a share nine times in ten, but another choice of orbitals often changes a share by 10 to 60% of itself, and typically moves a centre by 0.1 eV, or by 0.3 for an early metal's d and 0.7 for a metal's p."}, "notes": ["Our DFT code projects the states on free atoms' orbitals, made orthogonal by Löwdin's method, and our own script averages over energy, so counts and shares are approximate.", "A shell's centre is the mean energy of the middle 80% of its filled states, over all its element's atoms, and its marks are the means around their 10% and 90% points. Its count includes its share of the bonds, so a formally empty shell has one too.", "Energies are from the Fermi level, and states are counted down to −17 eV. A shell may have gaps between its marks, so its centre is a mean and needn't be a level. Weight in a distant band can pull a mark far out, and the centre too.", "Densities of states are of both spins, and are converged to about 5%, except beside narrow peaks and in dips. Those at the Fermi level are averaged over about 0.1 eV, so beside a steep edge they take in its tail.", "The rest of the states lies in shells that aren't named, such as most elements' outer s, or in no orbital, as between the atoms.", "These states are calculated without spin–orbit coupling, which would split Bi 6p, Se 4p and Te 5p."], "caution": "The crystal's structure or ground state is in some doubt; see the notes after the results.", "values": {"filled_shells": {"Bi 6s": {"electrons_per_atom": 1.9, "centre_eV": -10.97, "lower_mark_eV": -13.5, "upper_mark_eV": -5.4}, "Bi 6p": {"electrons_per_atom": 2.6, "centre_eV": null, "lower_mark_eV": null, "upper_mark_eV": -1.0}, "Te 5s": {"electrons_per_atom": 1.9, "centre_eV": -11.39, "lower_mark_eV": -13.0, "upper_mark_eV": -8.2}, "Te 5p": {"electrons_per_atom": 4.3, "centre_eV": -2.91, "lower_mark_eV": -5.5, "upper_mark_eV": -1.5}, "Se 4p": {"electrons_per_atom": 4.5, "centre_eV": -3.26, "lower_mark_eV": -5.9, "upper_mark_eV": -1.6}}, "states_at_the_fermi_level_per_eV_per_atom": 0.049, "mean_states_per_eV_per_atom_in_ranges_from_the_fermi_level": {"−1.5 to 0 eV": 0.32, "−0.3 to 0 eV": 0.13, "0 to 0.3 eV": 0.031, "0 to 1.5 eV": 0.42}, "shares_at_the_fermi_level_percent": {"Bi 6p": 80, "Te 5p": 6, "Se 4p": 5, "Bi 6s": 2, "the rest": 6}, "states_at_the_fermi_level_per_eV_per_atom_of_its_element": {"Bi 6s": 0.002, "Bi 6p": 0.078, "Te 5s": 0.001, "Te 5p": 0.018, "Se 4p": 0.007}}, "structure": {"cell": {"a": 4.281, "c": 23.92}, "sites": [["Bi", "2c", 0, 0, 0.1387], ["Bi", "2d", "1/3", "2/3", 0.2936], ["Bi", "2d", "1/3", "2/3", 0.5359], ["Te", "2d", "1/3", "2/3", 0.0649], ["Se", "2c", 0, 0, 0.3563], ["Se", "2d", "1/3", "2/3", 0.7834]], "relaxed_in": "r²SCAN+rVV10", "starting_structure": "a calculated one from the Open Quantum Materials Database"}, "ground_state": {"method": "r²SCAN+rVV10", "program": "our DFT code", "energy_above_hull_meV_per_atom": 2, "magnetic_order": "none"}, "notes_on_the_results": {"notes": ["Part of Bi 6p lies far down, among the s bands, which pull its lower mark down to −9.4 eV, and can pull its centre too, which comes out at −3.53 eV, so neither is given as a value.", "Within 1.5 eV of the Fermi level the density of states, per eV and atom and averaged over about 0.1 eV, is highest (0.83) at the upper end of that range. Within 1.5 eV of the Fermi level it is lowest (0.030) at +0.10 eV.", "The remaining notes are on the crystal's structure and ground state.", "The ground state's bands, in r²SCAN+rVV10, touch or overlap only slightly, and that functional can close a real gap."]}, "run_times": {"this_property": ["Our DFT code, r²SCAN+rVV10 single point with density of states (12 atoms, 300 k-points, 972-point k-mesh for the density of states): 40 s on 16 vCPUs (AMD EPYC)."]}}